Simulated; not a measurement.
{"formula": "Li2ZrTeO6", "space_group": "R3", "property": "electric field gradients and quadrupole couplings", "method": {"name": "r²SCAN", "program": "dft", "known_error": "In our tests on 74 crystals, 83 quadrupole couplings of various elements lay typically 10% from the measured ones, and within 25% four times in five, though small ones can be far off."}, "notes": ["The gradients are for atoms at rest. Vzz is the tensor's principal value of largest size. A coupling is the size of eQVzz/h, for the isotope's tabulated quadrupole moment Q (Stone, IAEA, INDC(NDS)-0833, 2021). A site's number counts its element's sites in the structure's order.", "Spin–orbit coupling is left out, which can move the gradients at and beside Te. In our tests it moved some heavy elements' by next to nothing, and Bi's in Bi₂Se₃ by over half.", "The remaining notes are on the crystal's structure and ground state.", "The gap in r²SCAN is typically 20 to 30% too narrow, by our tests."], "caution": "The crystal's structure or ground state is in some doubt; see the notes after the results.", "values": {"sites": {"Li1": {"Vzz_1e21_V_per_m2": 0.134, "asymmetry": 0.0, "Vzz_axis": "along c", "isotope": "7Li", "quadrupole_coupling_size_MHz": 0.129, "highest_NQR_line_MHz": 0.065}, "Li2": {"Vzz_1e21_V_per_m2": 0.142, "asymmetry": 0.0, "Vzz_axis": "along c", "isotope": "7Li", "quadrupole_coupling_size_MHz": 0.137, "highest_NQR_line_MHz": 0.068}, "Zr": {"Vzz_1e21_V_per_m2": -1.31, "asymmetry": 0.0, "isotope": "91Zr", "quadrupole_coupling_size_MHz": 5.56, "highest_NQR_line_MHz": 1.67}, "Te": {"Vzz_1e21_V_per_m2": -0.6, "asymmetry": 0.0}, "O1": {"Vzz_1e21_V_per_m2": 11.7, "asymmetry": 0.13, "isotope": "17O", "quadrupole_coupling_size_MHz": 7.26, "highest_NQR_line_MHz": 2.17}, "O2": {"Vzz_1e21_V_per_m2": 10.3, "asymmetry": 0.12, "isotope": "17O", "quadrupole_coupling_size_MHz": 6.38, "highest_NQR_line_MHz": 1.91}}}, "structure": {"cell": {"a": 5.167, "c": 13.898}, "sites": [["Li", "3a", 0, 0, 0], ["Li", "3a", 0, 0, 0.5111], ["Zr", "3a", 0, 0, 0.7254], ["Te", "3a", 0, 0, 0.2211], ["O", "9b", 0.0359, 0.7083, 0.2951], ["O", "9b", 0.048, 0.3608, 0.8025]], "relaxed_in": "r²SCAN", "starting_structure": "a measured one from the Crystallography Open Database"}, "ground_state": {"method": "r²SCAN", "program": "dft", "energy_above_hull_meV_per_atom": 0, "magnetic_order": "none"}, "notes_on_the_results": {"notes": ["The remaining notes are on the crystal's structure and ground state.", "The crystal's relaxation moved far from the starting structure."]}, "run_times": {"this_property": ["r²SCAN single point with electric field gradients (10 atoms, 7×7×7 k-mesh): 10 s on 4 vCPUs (AMD EPYC)."]}}